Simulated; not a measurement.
{"formula": "Ti2CoIr2CuIn2", "space_group": "P-4m2", "property": "Mössbauer parameters", "of": {"nucleus": "193Ir"}, "method": {"name": "r²SCAN", "program": "dft", "known_error": "These runs use the DFT code's usual PAW data, as the ground state did."}, "notes": ["The hyperfine field rests on the calculated magnetic order, leaves out its orbital and dipolar parts, which can be as large, and isn't given as a value. It has hardly been tested at this nucleus, and may be several times off.", "Spin–orbit coupling is left out, which can move the gradients at and beside Ir and In. In our tests it moved some heavy elements' by next to nothing, and Bi's in Bi₂Se₃ by over half.", "The gradients are those of the magnetic state, whose order, uneven filling of the orbitals or slight distortion can give a site a gradient or an asymmetry that the structure's symmetry forbids.", "The remaining notes are on the crystal's structure and ground state.", "r²SCAN puts the magnetic metals Cr, Fe and Co too low in energy beside many of their compounds, so one that has been made can seem unstable, most of all where that element is among its competing phases.", "r²SCAN can give a metal moments that are too large, or that the real one lacks, and can choose the wrong order."], "caution": "Some of these results are doubtful; see the notes after them.", "structure": {"cell": {"a": 4.416, "c": 6.28}, "sites": [["Ti", "2g", 0, 0.5, 0.2432], ["Co", "1a", 0, 0, 0], ["Ir", "1b", 0.5, 0.5, 0], ["Ir", "1d", 0, 0, 0.5], ["Cu", "1c", 0.5, 0.5, 0.5], ["In", "2g", 0, 0.5, 0.7489]], "relaxed_in": "r²SCAN", "starting_structure": "a calculated one from the Open Quantum Materials Database"}, "values": {"sites": {"Ir1": {"isomer_shift_mm_per_s": 0.71, "quadrupole_splitting_mm_per_s": 0.44, "Vzz_1e21_V_per_m2": 2.85, "asymmetry": 0, "Vzz_axis": "along c", "contact_hyperfine_field_T": null}, "Ir2": {"isomer_shift_mm_per_s": 0.52, "quadrupole_splitting_mm_per_s": -0.49, "Vzz_1e21_V_per_m2": -3.16, "asymmetry": 0, "Vzz_axis": "along c", "contact_hyperfine_field_T": null}}, "mean_isomer_shift_mm_per_s": 0.61}, "ground_state": {"method": "r²SCAN", "program": "dft", "energy_above_hull_meV_per_atom": 54, "magnetic_order": "antiferromagnetic"}, "notes_on_the_results": {"notes": ["The parameters are for atoms at rest. Velocities are for the γ ray of 73 keV. The splitting has the sign of eQVzz, for the ground level's tabulated quadrupole moment Q of +751 mb (Stone, IAEA, INDC(NDS)-0833, 2021). A site's number counts its element's sites in the structure's order.", "At Ir1, a coarser mesh of k-points changes the quadrupole splitting by 0.03 mm/s.", "At Ir1 the calculation gives a contact hyperfine field of zero.", "At Ir2 the calculation gives a contact hyperfine field of size 22.1 T.", "By Löwdin's projections in the DFT code, Ir1's d orbitals hold 8.13 electrons, and dxy + dx²−y² − (dxz + dyz)/2 − dz² is −0.05, with z along the axis of Vzz; Ir2's d orbitals hold 8.18 electrons, and dxy + dx²−y² − (dxz + dyz)/2 − dz² is +0.05, with z along the axis of Vzz. These counts move charge from anions to cations, so they compare only between sites with like neighbours, and to about 0.03 electron. A positive imbalance makes Vzz more positive, but uneven p orbitals, which aren't counted, often outweigh it.", "The isomer shift is against Ir metal, from the density at the nucleus by a straight line that is fitted to the measured shifts of 7 sites. So few sites make the known error itself unsure, and five of them are complex ions, which we calculated in salts of our own choice."]}, "run_times": {"this_property": ["r²SCAN single point with electric field gradients (16 atoms, 700 k-points, spin-polarised): 2.0 min on 16 vCPUs (Intel Xeon).", "r²SCAN single point with electric field gradients on a coarser k-mesh as a check (16 atoms, 360 k-points, spin-polarised): 3.1 min on 4 vCPUs (Intel Xeon).", "r²SCAN single point (16 atoms, 360 k-points, spin-polarised): 61 s on 16 vCPUs (Intel Xeon).", "Together these used 61 vCPU-minutes."]}}